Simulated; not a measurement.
{"formula": "InI2Br", "space_group": "P1", "property": "spin–orbit splittings at the band edges", "method": {"name": "r²SCAN with spin–orbit coupling", "program": "dft", "known_error": "In our tests on 11 semiconductors with no atom heavier than tellurium, r²SCAN's split-off energies were typically 5% under the measured ones (in Carrier and Wei, arXiv:cond-mat/0403409), while its gaps are usually too narrow, and its spin splittings have had only one test against measurement (Sakano et al., arXiv:1205.3005)."}, "notes": ["The bands, and so the gap, were made self-consistent with spin–orbit coupling, with no atom moved.", "Coordinates of k are in the reciprocal axes of the conventional cell.", "The remaining notes are on the crystal's structure and ground state.", "The gap of a halide in r²SCAN+rVV10 is typically 25 to 35% too narrow, by our tests.", "With spin–orbit coupling a gap in r²SCAN+rVV10 is usually too narrow, so it needn't be nearer the real one than the gap without."], "structure": {"cell": {"a": 7.039, "b": 7.13, "c": 7.801, "alpha": 90.75, "beta": 115.87, "gamma": 119.44}, "sites": [["In", "1a", 0, 0, 0], ["In", "1a", 0.3375, 0.672, 0.0024], ["I", "1a", 0.1727, 0.2543, 0.752], ["I", "1a", 0.1819, 0.4188, 0.2574], ["I", "1a", 0.5007, 0.9197, 0.75], ["I", "1a", 0.8394, 0.5889, 0.7479], ["Br", "1a", 0.4522, 0.0467, 0.2334], ["Br", "1a", 0.8189, 0.7771, 0.2317]], "relaxed_in": "r²SCAN+rVV10", "starting_structure": "a calculated one from the Materials Project"}, "values": {"r²SCAN_gap_without_the_coupling_eV": 2.1, "r²SCAN_gap_with_the_coupling_eV": 1.81, "valence_top_at": "zone-boundary point k = (0, 0, 0.5)", "conduction_bottom_at": "near k = (0.46, 0.13, −0.42)", "valence_spin_splitting_meV": 0, "valence_spin_splitting_coefficient_α_eV_Å": "under 0.05", "conduction_spin_splitting_meV": 24}, "ground_state": {"method": "r²SCAN+rVV10", "program": "dft", "energy_above_hull_meV_per_atom": 8, "magnetic_order": "none"}, "notes_on_the_results": {"notes": ["Without the coupling, neither edge is a threefold level that lies clear of the other bands, so no split-off energy is given.", "Spins at the valence edge: the band's two branches lie within 1 meV of each other. Near the zone-boundary point k = (0, 0, 0.5) they have no splitting that is linear in k, or one with a coefficient under 0.05 eV Å. The fit gives about 0.040, which is too small to be resolved here.", "Spins at the conduction edge: the band's two branches lie 24 meV apart. The edge lies 0.144 Å⁻¹ from the zone-boundary point k = (0.5, 0, −0.5), where time reversal makes them meet, and 14 meV lower than the band there. The mean of the two branches is lower at the edge too, and without the coupling the edge already lies 0.12 Å⁻¹ from that point. So it has been moved by something besides the splitting, and no linear coefficient describes it. Close to that point the band's branches part by 2αk, with α of 0.17 eV Å roughly along [2 3 −1], 0.11 roughly along [3 −1 1], and next to nothing at right angles to both, which doesn't count as the edge's."]}, "run_times": {"this_property": ["r²SCAN single point, 2 runs (8 atoms): 14 s (48 k-points) and 51 s (168 k-points) on 4 vCPUs (Intel Xeon 6975P-C).", "r²SCAN single point with band energies, 3 runs (8 atoms, 48 k-points): from 17 s (bands at 45 k-points) to 34 s (bands at 155 k-points) on 4 vCPUs (Intel Xeon), summing to 82 s.", "r²SCAN+SOC single point with band energies (8 atoms, 48 k-points, with a search for the band edges over many further k-points): 75 s on 16 vCPUs (Intel Xeon).", "Together these used 30 vCPU-minutes."]}}